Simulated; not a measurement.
{"formula": "NaLiRuF6", "space_group": "C2/c", "property": "effective masses", "method": {"name": "r²SCAN without spin–orbit coupling or phonons, as the bare bands' conductivity masses, averaged over each edge's carriers at 300 K", "program": "The DFT code and BoltzTraP2 26.3.1"}, "notes": ["A carrier's mass is the harmonic mean over directions.", "The distance to the next band is the least at one k-point, among the states within 0.1 eV of the edge.", "A density-of-states mass is that of one band with both spins which would hold as many carriers.", "The moments are held in their order, which a real crystal may have lost at 300 K. Another order, even of nearly the same energy, can halve or double a heavy mass.", "Values are capped at 50 mₑ. A heavier mass is only rough, and the interpolation's noise can make it far too light.", "Coordinates of k are in the reciprocal axes of the conventional cell.", "The remaining notes are on the crystal's structure and ground state.", "r²SCAN can choose the wrong magnetic order, or give one to a crystal that really has none."], "caution": "Some of these results are doubtful; see the notes after them.", "structure": {"cell": {"a": 5.125, "b": 9.053, "c": 9.724, "beta": 90.29}, "sites": [["Na", "4a", 0, 0, 0], ["Li", "4e", 0, 0.3446, 0.25], ["Ru", "4e", 0, 0.6703, 0.25], ["F", "8f", 0.1456, 0.4892, 0.641], ["F", "8f", 0.172, 0.1771, 0.6425], ["F", "8f", 0.192, 0.1775, 0.1415]], "relaxed_in": "r²SCAN", "starting_structure": "a calculated one from the Alexandria database"}, "values": {"electron_mass_mₑ": "over 50", "electron_masses_by_direction_mₑ": {"at 2° from the normal to the bc plane": 24, "along b": "over 50", "at 2° from c": "over 50"}, "electron_density_of_states_mass_mₑ": 24, "effective_density_of_conduction_states_at_300_K_per_cm3": 3e+21, "conduction_bottom_at": "near k = (0.57, 0, 0.12)", "distance_to_the_next_conduction_band_of_its_spin_eV": 0.0, "distance_to_the_conduction_bottom_of_the_other_spin_eV": 1.83, "hole_mass_mₑ": 49, "hole_masses_by_direction_mₑ": {"at 6° from [10−1]": 29, "along b": 46, "at 29° from [101]": "over 50"}, "hole_density_of_states_mass_mₑ": 20, "effective_density_of_valence_states_at_300_K_per_cm3": 2.2e+21, "valence_top_at": "zone-boundary point k = (0, 1, 0)", "distance_to_the_next_valence_band_of_its_spin_eV": 0.0, "distance_to_the_valence_top_of_the_other_spin_eV": 0.71}, "ground_state": {"method": "r²SCAN", "program": "dft", "energy_above_hull_meV_per_atom": 10, "magnetic_order": "ferromagnetic", "kind_of_order_is_decided_in_this_method": false}, "notes_on_the_results": {"notes": ["Electrons, whose edge lies at a point near k = (0.57, 0, 0.12): 23.8 mₑ at 2° from the normal to the bc plane, 130 along b and 140 at 2° from c, with a harmonic mean of 52. Their density-of-states mass, that of one band with both spins which would hold as many carriers as all their valleys do, is 24.1 mₑ. At the edge's own wavevector, the next band of its spin lies 0.03 eV higher. Among the states within 0.1 eV of the edge, that vertical distance falls to zero. The other spin's edge lies about 1.83 eV higher.", "Holes, whose edge lies at the zone-boundary point k = (0, 1, 0): 29.0 mₑ at 6° from [10−1], 46.2 along b and 190 at 29° from [101], with a harmonic mean of 48.8. Their density-of-states mass, that of one band with both spins which would hold as many carriers as all their valleys do, is 19.9 mₑ. At the edge's own wavevector, the next band of its spin lies 0.04 eV lower. Among the states within 0.1 eV of the edge, that vertical distance falls to zero. The other spin's edge lies about 0.71 eV lower.", "HSE06 puts the conduction bottom at zone-boundary point k = (0.5, 0.5, −0.5), so the electrons' masses may differ from these.", "The gap of these bands, 0.68 eV, is well under HSE06's, 2.54, so their edges may be other states than the real ones, or have other shapes.", "The remaining notes are on the crystal's structure and ground state.", "The crystal's relaxation began in space group P-31c with 18 atoms in the primitive cell, and didn't keep that symmetry.", "The magnetic order is undecided, since the lowest states are too close to rank with confidence.", "Without a U, the gap in r²SCAN of a compound with moments on an open d shell can be several times too narrow.", "The ground state leaves out spin–orbit coupling, which is strong on Ru, and can change or remove the moments, and with them the order and any gap."], "on_the_method": {"known_error": "We have no test on magnets or on bands as narrow as its electrons' and holes', whose masses depend strongly on the functional, and whose real carriers often hop as small polarons."}}, "run_times": {"this_property": ["r²SCAN single point with band energies, 5 runs (18 atoms, 160 k-points, spin-polarised): from 30 s (bands at 40 k-points) to 75 s (bands at 320 k-points) on 16 vCPUs, summing to 3.8 min.", "BoltzTraP2, band interpolation and Boltzmann transport (18 atoms, 6 bands, 78 irreducible k-points): 4 s on 4 vCPUs (Intel Xeon).", "Together these used 61 vCPU-minutes."]}}